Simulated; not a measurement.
{"formula": "CdZn4S5", "space_group": "P3m1", "property": "point defect", "of": {"defect": "Cd on Zn's site", "site": ["Zn", "1b", "1/3", "2/3", 0.1027]}, "method": {"name": "r²SCAN supercell at one k-point, searched from several starting structures in PBEsol, corrected for its size, and set against HSE06's band edges", "program": "VASP 6.6.1, with our DFT code for the band edges and the permittivity, and pydefect 0.10.1 for the correction"}, "notes": ["An electron that might trap itself beside it wasn't sought. Only the nearest neighbours are listed, so longer bonds may be left out. HSE06 often makes so wide a gap too narrow, by a few tenths of an eV or, in the widest, by over 2 eV, so levels may lie further from one edge or both than is given, and one just inside the true gap may be missed. The edges' error also passes into the formation energies of charged states, and of those with a shallow or localised carrier.", "The remaining notes are on the crystal's structure and ground state.", "The gap in r²SCAN is typically 20 to 30% too narrow, by our tests."], "caution": "Some of these results are doubtful; see the notes after them.", "structure": {"cell": {"a": 3.864, "c": 31.972}, "sites": [["Cd", "1a", 0, 0, 0], ["Cd", "1a", 0, 0, 0.2094], ["Zn", "1a", 0, 0, 0.4092], ["Zn", "1a", 0, 0, 0.6029], ["Zn", "1a", 0, 0, 0.7966], ["Zn", "1b", "1/3", "2/3", 0.1027], ["Zn", "1b", "1/3", "2/3", 0.3123], ["Zn", "1b", "1/3", "2/3", 0.506], ["Zn", "1b", "1/3", "2/3", 0.6998], ["Zn", "1b", "1/3", "2/3", 0.8932], ["S", "1a", 0, 0, 0.0791], ["S", "1a", 0, 0, 0.2885], ["S", "1a", 0, 0, 0.4822], ["S", "1a", 0, 0, 0.676], ["S", "1a", 0, 0, 0.8697], ["S", "1b", "1/3", "2/3", 0.1754], ["S", "1b", "1/3", "2/3", 0.3854], ["S", "1b", "1/3", "2/3", 0.5791], ["S", "1b", "1/3", "2/3", 0.7728], ["S", "1b", "1/3", "2/3", 0.9659]], "relaxed_in": "r²SCAN", "starting_structure": "a calculated one from the Materials Project"}, "values": {"host_band_gap_eV": 2.56, "stable_charges": [0], "transition_levels": [], "formation_energy_with_fermi_level_at_valence_band_top_eV": {"0": 0.06}, "formation_energy_with_fermi_level_in_mid_gap_eV": 0.06, "growth_for_these_energies": {"favours_the_defect": "most", "chemical_potentials_from_elements_at_0_K_eV": {"Cd": 0.0, "Zn": -0.34}, "in_equilibrium_with": ["the phases into which the crystal would decompose, in its place", "solid CdS from the Materials Project", "solid ZnS from the Materials Project"]}}, "ground_state": {"method": "r²SCAN", "program": "our DFT code", "energy_above_hull_meV_per_atom": 23, "magnetic_order": "none"}, "notes_on_the_results": {"notes": ["Charges from +2 to −2 were calculated, in a supercell of 180 atoms whose images lie 11.6 Å apart. There, at one mean-value k-point, away from Γ, VASP relaxed 19 defect structures with PBEsol, and then, with r²SCAN, the best at each charge that the defect held. A relaxation stops, often at its first step in the second functional, once it is predicted to gain under 4 meV more in the first or 8 meV in the second, and that gain is counted. One that runs out of steps may have up to 50 meV left. The size correction (after Kumagai and Oba) uses a static permittivity of 8.5 to 8.8 by axis. Of three sites it is on the one that is lowest at a charge of 0, by 0.02 and 0.02 eV in PBEsol. Its other charges were started only there, and on another site its levels may differ. Of the eight sites that Zn has, only three were calculated.", "Aligned by the mean electrostatic potential, HSE06's valence-band top lies 0.41 eV below r²SCAN's, and its conduction-band bottom 0.21 eV above r²SCAN's, whose gap is 1.95 eV with the supercell's settings. Unless it is said below, a deep level stays put while those edges move, so its depth changes by that edge's shift.", "The defect is neutral at every Fermi level, with no level in the gap.", "At a charge of 0, it has 4 S at 2.50 to 2.52 Å, where Zn had 4 S at 2.32 to 2.36 Å.", "These energies put the crystal 23 meV per atom above its competing phases of other formulas, which is within the functional's error, so it is taken as level with them, which narrows the chemical potentials' range or fixes them.", "With the Fermi level at the valence-band top, the formation energy is 1.83 eV at a charge of +2. By these runs that charge is never stable, and in a larger cell the defect may not keep it."], "on_the_method": {"known_error": "This sort of defect wasn't checked systematically, but donors' levels deeper than 0.1 eV were 0.4 eV from measured ones on average, and anion vacancies' 0.6 eV; formation energies were 0.5 eV off for Schottky and Frenkel pairs, nearly all in halides, and a like calculation of neutral oxygen vacancies was 0.8 eV off."}}, "run_times": {"this_property": ["Our DFT code, r²SCAN single point (20 atoms, 36 k-points): 11 s on 4 vCPUs (Intel Xeon 6975P-C).", "Our DFT code, HSE06 single point (20 atoms, 36 k-points): 73 s on 16 vCPUs (AMD EPYC).", "Our DFT code, r²SCAN single point with band energies (20 atoms, 64 k-points, bands at 4 k-points): 19 s on 4 vCPUs (AMD EPYC).", "Our DFT code, r²SCAN DFPT Γ-point phonons, permittivity and Born charges with their ground state (20 atoms, 49 k-points, further k-points of its own for the field's response): 2.2 min on 16 vCPUs (AMD EPYC).", "pydefect, finite-size charge corrections, 15 runs: 3 to 5 s each on 4 vCPUs, summing to 52 s.", "Its runs, timed or not, include those on the perfect crystal, and any on an element, but not those behind its hull of competing phases."]}}